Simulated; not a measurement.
{"formula": "Ag2BeSiTe4", "space_group": "I-4", "property": "refractive index and optical absorption", "method": {"name": "r²SCAN+rVV10 by independent particles, moved to HSE06's gap, without excitons, local fields, phonons or spin–orbit coupling", "program": "dft", "known_error": "In our tests on 54 crystals with direct gaps over 1.2 eV, it missed the refractive index measured below the gap by 3% on average, while Abbe numbers were about a quarter too high, and absorption near the edge was often only half the measured."}, "notes": ["If p, d or f levels of Te form a band edge, spin–orbit coupling mixes them, which can shrink the spread between polarisations.", "The onsets share the error of HSE06's gap. In our tests on 80 compounds of Cu or Ag, HSE06 missed the measured gap by 0.35 eV on average, and was usually too narrow.", "The remaining notes are on the crystal's structure and ground state.", "r²SCAN+rVV10 puts Cu's and Ag's filled d levels too high, so such a compound's gap is typically 0.6 to 1.1 eV too narrow, and can close.", "With spin–orbit coupling a gap in r²SCAN+rVV10 is usually too narrow, so it needn't be nearer the real one than the gap without."], "caution": "Some of these results are doubtful; see the notes after them.", "structure": {"cell": {"a": 6.233, "c": 11.372}, "sites": [["Ag", "2a", 0, 0, 0], ["Ag", "2c", 0, 0.5, 0.25], ["Be", "2b", 0, 0, 0.5], ["Si", "2d", 0, 0.5, 0.75], ["Te", "8g", 0.2118, 0.2455, 0.6205]], "relaxed_in": "r²SCAN+rVV10", "starting_structure": "a calculated one from the Alexandria database"}, "values": {"refractive_index_at_long_wavelengths": 2.94, "electronic_permittivity": 8.65, "refractive_index_at_589_nm": 3.55, "refractive_index_at_589_nm_by_polarisation": {"across c": 3.56, "along c": 3.53}, "birefringence_at_long_wavelengths": 0.035, "birefringence_at_589_nm": 0.029, "abbe_number": null, "onset_of_direct_absorption_at_1_per_μm_eV": 2.07, "onset_above_band_gap_eV": 0.37, "onset_of_direct_absorption_at_10_per_μm_eV": 2.42, "direct_absorption_at_589_nm_per_μm": 1.4, "efficiency_of_an_ideal_solar_cell_0.5_μm_thick_by_direct_absorption_percent": 18.7}, "ground_state": {"method": "r²SCAN+rVV10", "program": "dft", "energy_above_hull_meV_per_atom": 4, "magnetic_order": "none"}, "notes_on_the_results": {"notes": ["Every transition is moved up by 0.45 eV, which makes the least direct gap 1.86 eV, as in HSE06. The band gap in HSE06 is 1.70 eV, and without phonons nothing is absorbed between the two.", "The transition across r²SCAN+rVV10's least direct gap, at Γ, is allowed: its Kane energy 2|p|²/m is 2.6 eV, as a mean over polarisations (0.00 across c and 7.8 along c).", "Some polarisation reaches 1 per μm at 1.90 eV, and at 2.12 eV all of them do, a spread of 0.22 eV. By axis, it is first reached at 2.12 eV across c and 1.90 eV along c.", "Up to 9 eV, the mean ε₂, smoothed, has peaks of 7.8 at 2.7 eV, 12 at 4.0 eV and 12 at 4.8 eV.", "Light of 589 nm lies above the direct gap, so the index there is the real part of a complex one, which we haven't tested and which can change fast with the wavelength. The mean index rises by 0.5217 from 656 to 486 nm, for an Abbe number of 4.9, which doesn't count, since the crystal absorbs at or near those wavelengths.", "Sunlight (AM1.5G) offers 22.5 mA/cm² above the band gap of 1.70 eV, of which a film 500 nm thick on a mirror, with no reflection at its front, absorbs 14.6. With only the radiative loss of a perfect absorber with that gap, a film's efficiency would be 18.7%.", "Spin–orbit coupling, which is left out, narrows the least direct gap by 0.20 eV, and may move the onsets by as much. The absorption at 589 nm could then be much stronger."]}, "run_times": {"this_property": ["HSE06 single point with band energies (8 atoms, 75 k-points, bands at 4 k-points): 88 s on 16 vCPUs (AMD EPYC).", "r²SCAN+rVV10 single point with independent-particle optics, 2 runs (8 atoms, 75 k-points): 26 s (1 k-point for the optics, 13 empty bands) and 1.8 min (40 empty bands) on 4 vCPUs (AMD EPYC).", "Together these used 32 vCPU-minutes."]}}